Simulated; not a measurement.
{"formula": "Ba2Pd4GeSb3", "space_group": "P-4m2", "property": "Bader charges", "method": {"name": "r²SCAN, with Bader's analysis of the density", "program": "our DFT code", "known_error": "In our tests on over 100 crystals, our DFT code's and VASP's mean charges of an element differed by 0.01 e in the median, and by about 0.3 e at most, in perchlorates, where our DFT code's match a calculation with all the electrons."}, "notes": ["Sites are numbered by element in the order of the structure's list, and are given only where an element's atoms differ by 0.05 e or more.", "A Bader charge is not an oxidation state: in a salt it's usually smaller, and in an alloy it also counts how the atoms share the space.", "Our own script averages the atoms' charges, and gives any maximum of the density on a bond between two like atoms of a non-metal or metalloid to those atoms.", "Electrons between the atoms, as in an electride, count as an atom's unless the density has a maximum there.", "The values leave out spin–orbit coupling."], "structure": {"cell": {"a": 4.701, "c": 10.726}, "sites": [["Ba", "2g", 0, 0.5, 0.2516], ["Pd", "1a", 0, 0, 0], ["Pd", "1b", 0.5, 0.5, 0], ["Pd", "2g", 0, 0.5, 0.6172], ["Ge", "1c", 0.5, 0.5, 0.5], ["Sb", "1d", 0, 0, 0.5], ["Sb", "2g", 0, 0.5, 0.874]], "relaxed_in": "r²SCAN", "starting_structure": "a calculated one from the Alexandria database"}, "values": {"mean_charges_e": {"Ba": 1.29, "Pd": -0.59, "Ge": -0.02, "Sb": -0.07}, "charges_of_unlike_sites_e": {"Pd1": -0.51, "Pd2": -0.51, "Pd3": -0.67, "Sb1": 0.01, "Sb2": -0.1}, "mean_basin_volumes_Å3": {"Ba": 25.6, "Pd": 22.0, "Ge": 20.8, "Sb": 25.7}}, "ground_state": {"method": "r²SCAN", "program": "our DFT code", "energy_above_hull_meV_per_atom": 16, "magnetic_order": "none"}, "run_times": {"this_property": ["Our DFT code, r²SCAN single point with Bader charges (10 atoms, 384 k-points): 43 s on 4 vCPUs (AMD EPYC)."]}}